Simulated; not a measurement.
{"formula": "ZnSnF6", "space_group": "R-3", "property": "point defect", "of": {"defect": "interstitial H"}, "method": {"name": "DD-RSH-CAM supercell at one k-point, with the atoms held where r²SCAN left them after a search in PBEsol, and corrected for its size", "program": "VASP 6.6.1, with our DFT code for the band gap and the permittivities, and pydefect 0.10.1 for the correction", "known_error": "This sort of defect wasn't checked systematically, but donors' levels deeper than 0.1 eV were 0.4 eV from measured ones on average, and anion vacancies' 0.2 eV."}, "notes": ["Charges from +1 to −1 were calculated, in a supercell of 64 atoms whose images lie 10.3 Å apart. There, at one mean-value k-point, away from Γ, VASP relaxed eleven defect structures with PBEsol, and then, with r²SCAN, the best at each charge that the defect held. A relaxation stops, often at its first step in the second functional, once it is predicted to gain under 4 meV more in the first or 8 meV in the second, and that gain is counted. One that runs out of steps may have up to 50 meV left. The size correction (after Kumagai and Oba) uses a static permittivity of 5.7 to 6.4 by axis.", "VASP then ran DD-RSH-CAM on four of the defect's structures and on the perfect cell, with the atoms held. Those are the states that were stable in r²SCAN or might become so, and the hybrid hasn't tested any other charge. The valence-band top is the perfect cell's highest level, moved by r²SCAN's step from its k-point to the true top, and the gap of 10.7 eV is DD-RSH-CAM's by our DFT code. These values leave out spin–orbit coupling, which hardly changes the ground state's gap. DD-RSH-CAM's share of exact exchange falls from 100% at short range to 44% at long range, which is the inverse of the crystal's electronic permittivity, and is half way between at 0.3 Å.", "Only its likeliest places were calculated, so a lower one may have been missed. Only the nearest neighbours are listed, so longer bonds may be left out.", "In our tests on seven alkali halides, DD-RSH-CAM's gap was within 0.45 eV of the measured one in five, and 0.8 and 1.3 eV too wide in the two fluorides. So this gap may be too wide, and levels may lie nearer one edge or both than is given.", "The remaining notes are on the crystal's structure and ground state.", "The gap of a halide in r²SCAN is typically 25 to 35% too narrow, by our tests."], "caution": "Some of these results are doubtful; see the notes after them.", "structure": {"cell": {"a": 5.137, "c": 13.936}, "sites": [["Zn", "3a", 0, 0, 0], ["Sn", "3b", 0, 0, 0.5], ["F", "18f", 0.0037, 0.373, 0.2488]], "relaxed_in": "r²SCAN", "starting_structure": "a calculated one from the Materials Project"}, "values": {"host_band_gap_eV": 10.75, "stable_charges": [1, -1], "transition_levels": [{"charges": "+1/-1", "above_valence_band_eV": 8.85, "below_conduction_band_eV": 1.9}]}, "ground_state": {"method": "r²SCAN", "program": "our DFT code", "energy_above_hull_meV_per_atom": 0, "magnetic_order": "none"}, "notes_on_the_results": {"notes": ["As the Fermi level rises through the gap, the defect's charge goes from +1 to −1. (+1/−1) lies 8.85 eV above the valence-band top and 1.90 eV below the conduction-band bottom. It takes more than one electron at once (negative U), and there the charge 0 lies 0.40 eV higher.", "Counting from the valence-band top, the study from r²SCAN's energies, in HSE06's gap of 6.4 eV, has (+1/0) at 4.72 eV; (0/−1) unsettled at 6.35 eV. That puts (+1/0) 1.64 eV below HSE06's conduction-band bottom. That study's energy at a charge of 0 isn't plain r²SCAN's, whose self-interaction tends to spread a carrier. The trapped electron's energy is taken from its orbital, as calculated in the same structure without that carrier. Not all of that study's levels are settled.", "At a charge of +1, it has 2 F at 1.12 to 1.21 Å. At a charge of −1, it has 1 Sn at 1.70 Å.", "At a charge of +1, DD-RSH-CAM leaves a force of 1.3 eV/Å, net of any in the perfect cell, on an atom, so that state might gain up to some tenths of an eV by relaxing. With self-interaction taken out, the study in r²SCAN traps an electron 1.64 eV from the conduction-band bottom, at a charge of 0. Methods can differ by half an eV or more on such a carrier, even on one structure."]}, "run_times": {"this_property": ["Our DFT code, r²SCAN DFPT permittivity and Born charges with their ground state (8 atoms, 98 k-points, further k-points of its own for the field's response): 6 s on 16 vCPUs (AMD EPYC).", "Our DFT code, RPA@r²SCAN dielectric matrix at one q-point with its ground state (8 atoms, 4 k-points, 953 empty bands, 150 eV screening cutoff): 7 s on 16 vCPUs (AMD EPYC).", "Our DFT code, DD-RSH-CAM single point (8 atoms, 4×4×4 k-mesh): 16 s on 16 vCPUs (AMD EPYC).", "Our DFT code, r²SCAN single point (8 atoms, 98 k-points): 6 s on 4 vCPUs (AMD EPYC).", "Our DFT code, HSE06 single point (8 atoms, 4×4×4 k-mesh): 11 s on 16 vCPUs (AMD EPYC).", "Our DFT code, r²SCAN single point with band energies (8 atoms, 6×6×6 k-mesh, bands at 4 k-points): 7 s on 4 vCPUs (AMD EPYC).", "Our DFT code, r²SCAN DFPT Γ-point phonons, permittivity and Born charges with their ground state (8 atoms, 98 k-points, further k-points of its own for the field's response): 11 s on 16 vCPUs (AMD EPYC).", "pydefect, finite-size charge corrections, 18 runs: 2 to 3 s each on 4 vCPUs, summing to 38 s.", "Its runs, timed or not, include those on the perfect crystal, and the semilocal search for the defect's structures."]}}